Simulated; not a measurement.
{"formula": "LiYPaS4", "space_group": "Imma", "property": "magnetic ground state among collinear orders", "method": {"name": "r²SCAN+rVV10", "program": "dft", "known_error": "On compounds of Ce, Yb and the actinides in our tests, it told rightly whether a magnet has a net moment or is an antiferromagnet in 29 of 41, and gave moments to 30 of 43 that have no magnetic order. Its competing phases and elements may have used any of our builds. Put on one zero, their energies agreed within 0.13 meV per atom in nine of ten, but about one magnetic run in fifty ended in another state."}, "notes": ["The moments are spins alone, and a site's is that within a sphere whose radius is about 0.4 of its atom's shortest bond.", "The values with spin–orbit coupling rest on a further run, with no atom moved and the spins started along c. All the others leave it out.", "Few compounds of Pa have been made, so a missing competing phase is likelier than usual.", "A partly filled 5f shell has several states in r²SCAN, and a calculation can end in one that is up to 0.1 eV per atom above the lowest, with another gap and another ranking of the magnetic orders.", "The moments on protactinium are the spins alone, without the orbital moment, which opposes the spin and is usually as large or larger. The real moments on protactinium, and their order, may be quite different, or they may vanish.", "r²SCAN puts the filled 5f levels of protactinium too high and the empty ones too low, so the real gap may be much wider than r²SCAN's.", "The ground state's two gaps alone don't show whether spin–orbit coupling has inverted the bands.", "With spin–orbit coupling a gap in r²SCAN+rVV10 is usually too narrow, unless the bands are inverted, so it needn't be nearer the real one than the gap without."], "caution": "Some of these results are doubtful; see the notes after them.", "structure": {"cell": {"a": 7.841, "b": 8.104, "c": 11.187}, "sites": [["Li", "4e", 0, 0.25, 0.6348], ["Y", "4c", 0.25, 0.25, 0.25], ["Pa", "4a", 0, 0, 0], ["S", "8h", 0, 0.0151, 0.2427], ["S", "8i", 0.2376, 0.25, 0.0043]], "relaxed_in": "r²SCAN+rVV10", "starting_structure": "a calculated one from the Alexandria database"}, "values": {"magnetic_order": "ferromagnetic", "kind_of_order_is_decided_in_this_method": false, "net_moment_μB_per_formula_unit": 1.0, "magnetisation_T": 0.066, "site_moments_μB": {"Pa": 0.9}, "with_spin_orbit": {"sizes_of_spin_moments_μB": {"Pa": 0.82}, "net_spin_moment_μB_per_formula_unit": 0.93}, "without_it_on_the_same_k_points": {"sizes_of_spin_moments_μB": {"Pa": 0.9}, "net_spin_moment_μB_per_formula_unit": 1.0}, "list_of_orders": [{"order": "spins opposed in all of the Pa–Pa pairs at 4.05 Å and none at 6.83 Å", "energy_meV_per_magnetic_atom": -0.1}, {"order": "parallel spins", "energy_meV_per_magnetic_atom": 0}, {"order": "spins opposed in none of the Pa–Pa pairs at 4.05 Å and half at 6.83 Å", "energy_meV_per_magnetic_atom": 0.6}, {"order": "spins opposed in half of the Pa–Pa pairs at 4.05 Å and half at 6.83 Å", "energy_meV_per_magnetic_atom": 0.7}]}, "ground_state": {"method": "r²SCAN+rVV10", "program": "dft", "energy_above_hull_meV_per_atom": 68}, "notes_on_the_results": {"notes": ["By their coarse meshes of k-points, the list's energies can be several meV off.", "The lowest orders that were compared lie within 1 meV per magnetic atom of each other, so in this method the crystal would order only below about 10 K, if at all, unless other pairs of spins couple more strongly.", "The magnetic order is undecided, since the lowest states are too close to rank with confidence. One of them has opposed spins and no net moment, and the values are for another.", "No state is clearly lower than this one, of those found from eight collinear starts. The list's distances and energies, per Pa, are from rougher runs with fewer k-points, on the structure relaxed from parallel spins. With the full k-points, and relaxed only where that promised a gain, the best other state lies 0.1 meV per Pa lower. That is so slight that parallel spins are shown by convention. The gap depends on the order: in r²SCAN+rVV10 and on the same k-points, another state, with opposed spins and no net moment, has a gap that is 0.19 eV wider. The list leaves out further states, from +0.7 up."]}}